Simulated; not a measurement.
{"formula": "C18H10N2O2S2", "space_group": "Cc", "property": "effective masses", "method": {"name": "r²SCAN+rVV10 without spin–orbit coupling or phonons, as the bare bands' conductivity masses, averaged over each edge's carriers at 300 K", "program": "The DFT code and BoltzTraP2 26.3.1"}, "notes": ["A carrier's mass is the harmonic mean over directions.", "The distance to the next band is the least at one k-point, among the states within 0.1 eV of the edge.", "Values are capped at 50 mₑ. A heavier mass is only rough, and the interpolation's noise can make it far too light.", "Coordinates of k are in the reciprocal axes of the conventional cell."], "caution": "The crystal's structure or ground state is in some doubt; see the notes after the results.", "values": {"electron_mass_mₑ": 9.1, "electron_masses_by_direction_mₑ": {"at 3° from a": 3.7, "at 3° from the normal to the ab plane": 18, "along b": "over 50"}, "electron_density_of_states_mass_mₑ": 9.2, "effective_density_of_conduction_states_at_300_K_per_cm3": 7e+20, "conduction_bottom_at": "Γ", "distance_to_the_next_conduction_band_eV": 0.0, "hole_mass_mₑ": 9.6, "hole_masses_by_direction_mₑ": {"along c": 3.3, "normal to the bc plane": "over 50", "along b": "over 50"}, "hole_density_of_states_mass_mₑ": 8.7, "effective_density_of_valence_states_at_300_K_per_cm3": 6.4e+20, "valence_top_at": "zone-boundary point k = (0.5, 0.5, 0)", "distance_to_the_next_valence_band_eV": 0.13}, "structure": {"cell": {"a": 7.976, "b": 24.107, "c": 7.188, "beta": 92.46}, "sites": [["C", "4a", 0, 0.0054, 0], ["C", "4a", 0.0271, 0.0958, 0.5072], ["C", "4a", 0.0376, 0.3046, 0.2551], ["C", "4a", 0.1693, 0.0097, 0.0628], ["C", "4a", 0.1619, 0.4929, 0.8733], ["C", "4a", 0.1954, 0.0911, 0.566], ["C", "4a", 0.2055, 0.1654, 0.1025], ["C", "4a", 0.2083, 0.2186, 0.8001], ["C", "4a", 0.2323, 0.4548, 0.3999], ["C", "4a", 0.2421, 0.0645, 0.095], ["C", "4a", 0.2636, 0.0383, 0.5923], ["C", "4a", 0.2616, 0.4463, 0.9078], ["C", "4a", 0.2944, 0.1878, 0.9379], ["C", "4a", 0.2937, 0.2352, 0.6447], ["C", "4a", 0.3988, 0.4478, 0.4623], ["C", "4a", 0.4299, 0.4521, 0.9719], ["C", "4a", 0.464, 0.1773, 0.9158], ["C", "4a", 0.469, 0.3925, 0.4904], ["H", "4a", 0.0375, 0.3452, 0.5211], ["H", "4a", 0.0329, 0.4877, 0.8244], ["H", "4a", 0.0776, 0.2293, 0.8155], ["H", "4a", 0.1006, 0.1923, 0.1329], ["H", "4a", 0.1698, 0.3129, 0.2365], ["H", "4a", 0.1562, 0.4182, 0.373], ["H", "4a", 0.2308, 0.2595, 0.5356], ["H", "4a", 0.2731, 0.1274, 0.5893], ["H", "4a", 0.2922, 0.1615, 0.2232], ["H", "4a", 0.3948, 0.0345, 0.6357], ["O", "4a", 0.3889, 0.072, 0.1484], ["O", "4a", 0.391, 0.3497, 0.4559], ["N", "4a", 0.1355, 0.1099, 0.0634], ["N", "4a", 0.4547, 0.2231, 0.6189], ["S", "4a", 0.1937, 0.3784, 0.878], ["S", "4a", 0.4205, 0.3422, 0.9685]], "relaxed_in": "r²SCAN+rVV10", "starting_structure": "a measured one from the Crystallography Open Database"}, "ground_state": {"method": "r²SCAN+rVV10", "program": "dft", "energy_above_hull_meV_per_atom": 210, "magnetic_order": "none"}, "notes_on_the_results": {"notes": ["Electrons, whose edge lies at Γ: 3.69 mₑ at 3° from a, 18.3 at 3° from the normal to the ab plane and 350 along b, with a harmonic mean of 9.14. Their density-of-states mass, with all bands and valleys, is 9.18 mₑ. At the edge's own wavevector, the next band lies 0.07 eV higher. Among the states within 0.1 eV of the edge, that vertical distance falls to zero.", "Holes, whose edge lies at the zone-boundary point k = (0.5, 0.5, 0): 3.33 mₑ along c, 140 normal to the bc plane and 220 along b, with a harmonic mean of 9.62. Their density-of-states mass, with all bands and valleys, is 8.70 mₑ. At the edge's own wavevector, the next band lies 0.33 eV lower. Among the states within 0.1 eV of the edge, that vertical distance falls to about 0.13 eV.", "The remaining notes are on the crystal's structure and ground state.", "In our tests on crystals of molecules, so narrow a gap in r²SCAN+rVV10 was typically 25 to 40% narrower than HSE06's, which may itself be too narrow."], "on_the_method": {"known_error": "We have no test on crystals of molecules or on bands as narrow as its electrons' and holes', whose masses depend strongly on the functional, and whose real carriers often hop as small polarons."}}, "run_times": {"this_property": ["r²SCAN+rVV10 single point with band energies, 6 runs (68 atoms, 15 k-points): from 20 s (bands at 32 k-points) to 4.0 min (bands at 320 k-points) on 16 vCPUs (Intel Xeon), summing to 12 min.", "BoltzTraP2, band interpolation and Boltzmann transport (68 atoms, 4 bands, 328 irreducible k-points): 2 s on 4 vCPUs (AMD EPYC).", "Together these used 3.1 vCPU-hours."]}}